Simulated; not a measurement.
{"material": "amorphous SiO₂/largely crystalline HfO₂ with an oxide layer of 75% Pb and 25% Th", "family": "dipole layers between amorphous silica and largely crystalline hafnia", "design": {"dopant": "Pb", "codopant": "Th", "share": 25}, "added_cations_1e14_per_cm2": {"Pb": 5.44, "Th": 1.81}, "method": "Learned potentials made this structure. NEP89 quenched the two films, and PET-MAD relaxed them, and then, with every mass set to 25 u, melted the middle of the stack at 5000 K, held it at 3200 K for 4.5 ps, cooled it to 1400 K in 9 ps and then to 100 K, and relaxed it. r²SCAN at 500 eV (PAW, Γ point, dipole correction) then relaxed it for up to 12 steps, towards 0.12 eV/Å. Atoms tagged 0 stayed where the potentials put them, and those tagged 2 moved as one body. The undoped stacks' and crystalline oxides' values were calculated beforehand in the DFT code, with the same PAW files. A threshold shift is the vacuum step of a blank, which is the same stack with a layer of HfO₂, less this stack's.", "check_against_measurements": "This method missed its check: for six elements, differences between mean shifts were 0.32 V off, where 0.25 was allowed and predicting no change gives 0.44. That supports a large change's direction, and not its size. The other quantities are unchecked. No measured shift was compared for Pb. No measured shift was compared for Th.", "limits": "There is no silicon channel, gate metal or fixed charge, and the layer was put at the interface by hand. The potentials have no explicit long-range electrostatics. PET-MAD's energies favour large dipoles more than r²SCAN's do, so it probably exaggerates differences between layers. The slab's free faces can set its gap. The melt's height is fixed by an assumed volume for each oxide, which the added thickness mostly repeats.", "note": "This is one small glass. Its step scatters from glass to glass by 0.6 to 1.2 V, depending on the layer, so only the mean of many is a prediction. A state's shares are as the DFT code divides it among the atoms, and another division would give other shares.", "zero_of_the_shifts": "The blank only adds HfO₂ to HfO₂, which should shift nothing, yet its vacuum step lies 0.26 ± 0.05 V from that of the stack with no layer, for an unknown cause. So the zero of these shifts is unsure by about that much, and those from the blank were mostly more negative than the measured ones.", "threshold_shift_of_all_cells_V": {"mean": -0.705, "standard_error": 0.078, "cells": 128, "mean_from_the_stack_with_no_layer": -0.44}, "r2SCAN": {"vacuum_step_hafnia_less_silica_eV": -0.511, "slab_gap_eV": 3.109, "highest_filled_state_shares": {"Si": 0.0, "O": 0.7, "Hf": 0.02, "Th": 0.01, "Pb": 0.28}, "lowest_empty_state_shares": {"Si": 0.02, "O": 0.37, "Hf": 0.01, "Th": 0.0, "Pb": 0.6}, "threshold_shift_V": -0.969, "largest_force_left_eV_per_angstrom": 0.079, "dopants": {"Pb": {"effective_coordination_number": 2.75, "oxygen_bond_angstrom": 2.287, "share_of_its_oxygens_on_Si": 0.5, "share_of_its_oxygens_on_Hf": 0.43}, "Th": {"effective_coordination_number": 6.07, "oxygen_bond_angstrom": 2.349, "share_of_its_oxygens_on_Si": 0.31, "share_of_its_oxygens_on_Hf": 0.62}}, "Si_O_Si_bridges": 43, "oxygens_on_one_Si": 10, "O_O_bonds": 0}, "structure_from_the_learned_potentials": {"cell_angstrom": [10.5, 10.5, 30.0], "elements": "Si O Si O O O O O O Si O O Si O O O Si O O O Si O O O Si O O O O O Si O Si Si Si Si Si Si O O O O O Si Si O O O Si O O Si O Si Si O O Si O Si O O O O Si O O O O O Si O O Hf O O O O O O O O Hf Hf O Hf O O Hf O O O O O O O O O Hf Hf Hf Hf Hf Hf Hf O Hf O O O O O Hf Hf Hf Hf O O O Hf O O O Hf O O O Hf O O O O O Hf Hf O O O O Hf O Hf O O Th O O Pb O Pb Pb O O O Th O O O Pb O Pb Pb", "tags": "001010011000010001111111000001010000111000110110110101100110010001101110211221221112112121212112221212111221111211212211222211222212122112121221111111111111111111", "positions_angstrom": [[4.132, 8.754, 6.04], [2.688, 8.373, 5.338], [1.872, 9.982, 12.844], [7.721, 10.191, 6.401], [10.336, 5.772, 16.677], [3.812, 10.216, 6.648], [1.936, 1.716, 6.158], [4.628, 2.455, 10.421], [8.377, 9.316, 13.468], [5.612, 3.394, 6.752], [0.353, 2.418, 8.248], [10.269, 0.332, 6.754], [8.254, 7.881, 8.575], [9.343, 2.869, 10.409], [8.756, 3.938, 8.01], [3.432, 5.638, 8.458], [9.342, 2.672, 8.841], [2.994, 6.388, 12.751], [2.593, 9.392, 11.547], [6.791, 4.127, 10.569], [3.976, 9.018, 10.807], [2.202, 1.64, 10.738], [0.347, 2.582, 12.501], [1.95, 6.026, 10.4], [0.407, 1.832, 6.71], [3.043, 1.366, 8.428], [9.001, 9.326, 8.558], [4.945, 4.82, 6.328], [0.233, 7.231, 5.659], [9.446, 3.198, 16.003], [9.237, 6.753, 6.098], [3.542, 7.98, 9.67], [8.638, 3.799, 6.383], [2.546, 6.866, 9.083], [3.883, 5.871, 6.903], [1.753, 7.31, 6.185], [9.47, 0.056, 13.305], [9.283, 2.661, 11.994], [4.396, 10.458, 10.145], [9.83, 2.774, 5.882], [2.514, 5.866, 6.008], [5.71, 3.415, 8.356], [4.394, 4.977, 10.763], [2.964, 5.304, 11.516], [7.04, 8.724, 6.182], [8.651, 3.918, 12.771], [2.503, 3.85, 12.204], [8.46, 1.379, 8.364], [5.362, 3.82, 9.948], [2.335, 1.059, 13.185], [4.424, 7.41, 6.928], [2.828, 7.298, 14.134], [5.634, 8.903, 5.378], [0.402, 7.137, 15.997], [1.909, 2.313, 12.166], [9.16, 6.843, 7.721], [8.917, 5.226, 5.67], [3.579, 1.342, 9.924], [7.906, 7.503, 10.108], [3.354, 1.25, 6.859], [6.888, 8.104, 7.703], [2.304, 8.887, 13.974], [7.098, 3.296, 6.086], [4.581, 2.198, 6.348], [8.854, 0.055, 7.514], [7.359, 1.802, 17.327], [8.692, 1.176, 12.363], [1.863, 7.658, 7.805], [1.652, 6.625, 15.049], [5.236, 8.504, 11.651], [8.359, 8.409, 14.926], [8.114, 7.74, 5.435], [9.189, 1.577, 24.608], [9.338, 4.312, 17.675], [7.801, 5.281, 21.105], [6.38, 1.575, 24.658], [9.19, 5.08, 24.605], [7.65, 6.989, 19.126], [1.45, 3.326, 22.846], [3.946, 8.576, 24.609], [2.652, 8.607, 20.97], [10.008, 5.241, 19.595], [1.444, 8.634, 18.934], [10.484, 10.324, 24.234], [8.122, 1.44, 20.98], [3.583, 3.387, 20.32], [3.94, 1.582, 24.604], [1.465, 3.375, 20.099], [7.818, 1.577, 23.135], [2.793, 10.215, 18.904], [3.981, 6.825, 22.649], [3.002, 5.158, 21.05], [9.196, 8.578, 24.608], [1.501, 1.185, 16.92], [5.02, 5.8, 19.15], [3.937, 5.08, 24.609], [6.379, 5.075, 24.659], [3.975, 3.333, 22.649], [6.785, 4.946, 19.412], [5.234, 6.826, 24.235], [6.701, 8.833, 19.218], [2.569, 5.077, 23.133], [6.986, 1.711, 19.28], [9.116, 6.814, 20.514], [3.798, 6.867, 20.359], [6.7, 3.327, 22.845], [10.487, 6.826, 24.23], [5.036, 4.459, 16.04], [9.94, 0.693, 14.664], [8.232, 3.422, 19.352], [0.766, 8.292, 17.049], [9.226, 3.325, 22.651], [10.007, 3.202, 20.546], [1.557, 1.552, 18.988], [7.817, 5.077, 23.134], [3.998, 10.157, 20.559], [9.229, 10.325, 22.651], [1.131, 5.077, 24.656], [0.242, 1.332, 20.798], [9.449, 10.266, 20.506], [1.13, 1.575, 24.662], [6.386, 8.578, 24.66], [6.704, 10.325, 22.843], [5.23, 3.327, 24.232], [10.278, 2.568, 18.446], [4.34, 1.709, 15.853], [6.705, 6.828, 22.848], [5.237, 10.325, 24.233], [1.454, 10.327, 22.846], [3.98, 10.323, 22.652], [8.121, 10.342, 18.931], [9.23, 6.828, 22.648], [0.19, 10.378, 18.785], [2.573, 8.578, 23.135], [2.566, 1.577, 23.135], [8.032, 8.679, 21.022], [5.646, 3.218, 19.86], [1.456, 6.828, 22.841], [5.192, 8.409, 20.496], [10.48, 3.325, 24.235], [5.605, 0.254, 19.547], [7.822, 8.577, 23.136], [1.137, 8.575, 24.658], [10.473, 8.318, 20.268], [5.682, 6.554, 16.438], [0.283, 9.984, 12.523], [5.698, 8.425, 17.598], [7.115, 9.492, 11.107], [3.066, 1.492, 20.921], [3.298, 10.368, 16.366], [7.272, 5.735, 11.865], [4.178, 7.315, 14.958], [7.439, 4.975, 17.467], [7.207, 7.298, 14.904], [9.527, 0.764, 16.854], [2.652, 7.103, 18.788], [9.808, 7.634, 14.892], [8.34, 9.447, 16.135], [6.316, 2.648, 15.465], [3.256, 2.707, 18.454], [10.362, 4.376, 14.428], [3.003, 3.393, 16.328]]}, "structure_after_r2SCAN": {"cell_angstrom": [10.5, 10.5, 30.0], "elements": "Si O Si O O O O O O Si O O Si O O O Si O O O Si O O O Si O O O O O Si O Si Si Si Si Si Si O O O O O Si Si O O O Si O O Si O Si Si O O Si O Si O O O O Si O O O O O Si O O Hf O O O O O O O O Hf Hf O Hf O O Hf O O O O O O O O O Hf Hf Hf Hf Hf Hf Hf O Hf O O O O O Hf Hf Hf Hf O O O Hf O O O Hf O O O Hf O O O O O Hf Hf O O O O Hf O Hf O O Th O O Pb O Pb Pb O O O Th O O O Pb O Pb Pb", "tags": "001010011000010001111111000001010000111000110110110101100110010001101110211221221112112121212112221212111221111211212211222211222212122112121221111111111111111111", "positions_angstrom": [[4.132, 8.754, 6.04], [2.688, 8.373, 5.338], [1.914, 10.006, 12.819], [7.721, 10.191, 6.401], [10.383, 5.903, 16.611], [3.812, 10.216, 6.648], [1.936, 1.716, 6.158], [4.667, 2.441, 10.42], [8.414, 9.405, 13.488], [5.612, 3.394, 6.752], [0.353, 2.418, 8.248], [10.269, 0.332, 6.754], [8.254, 7.881, 8.575], [9.375, 2.91, 10.396], [8.756, 3.938, 8.01], [3.432, 5.638, 8.458], [9.342, 2.672, 8.841], [3.054, 6.405, 12.742], [2.574, 9.423, 11.483], [6.821, 4.104, 10.582], [3.974, 9.027, 10.785], [2.236, 1.664, 10.728], [0.402, 2.604, 12.473], [1.967, 6.033, 10.407], [0.407, 1.832, 6.71], [3.043, 1.366, 8.428], [9.001, 9.326, 8.558], [4.945, 4.82, 6.328], [0.233, 7.231, 5.659], [9.446, 3.338, 16.013], [9.237, 6.753, 6.098], [3.558, 7.975, 9.65], [8.638, 3.799, 6.383], [2.546, 6.866, 9.083], [3.883, 5.871, 6.903], [1.753, 7.31, 6.185], [9.508, 0.138, 13.307], [9.34, 2.701, 11.983], [4.419, 10.455, 10.114], [9.83, 2.774, 5.882], [2.514, 5.866, 6.008], [5.71, 3.415, 8.356], [4.422, 4.977, 10.743], [3.007, 5.318, 11.515], [7.04, 8.724, 6.182], [8.732, 3.971, 12.754], [2.566, 3.863, 12.205], [8.46, 1.379, 8.364], [5.392, 3.812, 9.958], [2.395, 1.074, 13.167], [4.424, 7.41, 6.928], [2.938, 7.346, 14.114], [5.634, 8.903, 5.378], [0.511, 7.26, 15.968], [1.962, 2.332, 12.162], [9.16, 6.843, 7.721], [8.917, 5.226, 5.67], [3.606, 1.344, 9.918], [7.916, 7.496, 10.102], [3.354, 1.25, 6.859], [6.888, 8.104, 7.703], [2.405, 8.922, 13.925], [7.098, 3.296, 6.086], [4.581, 2.198, 6.348], [8.854, 0.055, 7.514], [7.345, 1.983, 17.321], [8.734, 1.216, 12.314], [1.863, 7.658, 7.805], [1.774, 6.703, 15.067], [5.211, 8.52, 11.661], [8.478, 8.498, 14.94], [8.114, 7.74, 5.435], [9.239, 1.769, 24.608], [9.362, 4.488, 17.675], [7.825, 5.474, 21.101], [6.43, 1.767, 24.659], [9.24, 5.272, 24.606], [7.678, 7.201, 19.118], [1.5, 3.518, 22.847], [3.995, 8.768, 24.61], [2.672, 8.796, 20.964], [10.003, 5.436, 19.557], [1.474, 8.813, 18.936], [10.534, 10.516, 24.235], [8.166, 1.655, 20.974], [3.587, 3.564, 20.323], [3.99, 1.774, 24.604], [1.472, 3.566, 20.088], [7.867, 1.769, 23.136], [2.811, 10.403, 18.892], [4.031, 7.017, 22.65], [3.053, 5.346, 21.046], [9.246, 8.77, 24.609], [1.494, 1.384, 16.898], [5.081, 6.052, 19.124], [3.987, 5.272, 24.61], [6.429, 5.267, 24.66], [4.025, 3.525, 22.65], [6.815, 5.146, 19.409], [5.284, 7.018, 24.235], [6.714, 9.045, 19.222], [2.618, 5.27, 23.134], [6.989, 1.915, 19.284], [9.135, 7.007, 20.504], [3.832, 7.055, 20.35], [6.75, 3.519, 22.846], [10.537, 7.018, 24.231], [5.045, 4.638, 16.174], [9.947, 0.847, 14.642], [8.238, 3.615, 19.337], [0.859, 8.403, 17.038], [9.276, 3.517, 22.652], [10.009, 3.36, 20.54], [1.563, 1.74, 18.967], [7.867, 5.269, 23.135], [4.008, 10.35, 20.559], [9.279, 10.517, 22.651], [1.18, 5.269, 24.657], [0.272, 1.506, 20.789], [9.47, 10.449, 20.497], [1.18, 1.768, 24.663], [6.436, 8.77, 24.661], [6.753, 10.518, 22.843], [5.279, 3.519, 24.233], [10.274, 2.735, 18.449], [4.335, 1.911, 15.835], [6.755, 7.02, 22.849], [5.287, 10.517, 24.234], [1.503, 10.519, 22.847], [4.029, 10.515, 22.652], [8.134, 10.558, 18.932], [9.28, 7.02, 22.649], [0.199, 10.546, 18.762], [2.622, 8.77, 23.136], [2.616, 1.769, 23.136], [8.061, 8.876, 21.02], [5.654, 3.436, 19.849], [1.506, 7.02, 22.841], [5.205, 8.614, 20.487], [10.53, 3.517, 24.236], [5.626, 0.462, 19.588], [7.871, 8.769, 23.137], [1.186, 8.767, 24.658], [10.496, 8.498, 20.259], [5.777, 6.747, 16.48], [0.317, 10.025, 12.551], [5.737, 8.656, 17.587], [7.123, 9.463, 11.174], [3.089, 1.681, 20.932], [3.297, 10.57, 16.346], [7.336, 5.709, 11.879], [4.312, 7.379, 14.893], [7.484, 5.191, 17.464], [7.364, 7.348, 14.937], [9.527, 0.934, 16.844], [2.68, 7.284, 18.794], [9.965, 7.799, 14.835], [8.444, 9.53, 16.159], [6.302, 2.879, 15.492], [3.275, 2.871, 18.452], [10.459, 4.428, 14.458], [3.019, 3.602, 16.342]]}, "run_times": ["melt and quench of 2 cells with the learned potential PET-MAD, 64 runs (162 atoms): 2,107 to 6,017 s each on 4 vCPUs (AMD EPYC, Intel Xeon).", "r²SCAN relaxation, 128 runs (162 atoms): 150 to 1,161 s each on 16 vCPUs (AMD EPYC, Intel Xeon).", "HSE06 single point, 4 runs (162 atoms): 513 to 1,019 s each on 16 vCPUs (AMD EPYC, Intel Xeon)."]}